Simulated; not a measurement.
{"formula": "Rb2Y2TeSe3", "space_group": "P3m1", "property": "effective masses", "method": {"name": "r²SCAN+rVV10 without spin–orbit coupling or phonons, as the bare bands' conductivity masses, averaged over each edge's carriers at 300 K", "program": "The DFT code and BoltzTraP2 26.3.1", "known_error": "In our tests against HSE06 with spin–orbit coupling, r²SCAN's mean masses were 8% off for the electrons of 12 semiconductors and 13% off for the holes of nine, which were mostly too light."}, "notes": ["A carrier's mass is the harmonic mean over directions.", "The distance to the next band is the least at one k-point, among the states within 0.1 eV of the edge.", "Spin–orbit coupling on its heavy atoms can change the masses markedly.", "Spin–orbit coupling splits a degenerate valence top, and can make the holes' density-of-states mass lighter.", "Values are capped at 50 mₑ. A heavier mass is only rough, and the interpolation's noise can make it far too light.", "The remaining notes are on the crystal's structure and ground state.", "The gap in r²SCAN+rVV10 is typically 20 to 30% too narrow, by our tests.", "With spin–orbit coupling a gap in r²SCAN+rVV10 is usually too narrow, so it needn't be nearer the real one than the gap without."], "structure": {"cell": {"a": 4.261, "c": 16.127}, "sites": [["Rb", "1a", 0, 0, 0], ["Rb", "1b", "1/3", "2/3", 0.4853], ["Y", "1c", "2/3", "1/3", 0.2426], ["Y", "1c", "2/3", "1/3", 0.7581], ["Te", "1a", 0, 0, 0.6454], ["Se", "1a", 0, 0, 0.3379], ["Se", "1b", "1/3", "2/3", 0.1472], ["Se", "1b", "1/3", "2/3", 0.8523]], "relaxed_in": "r²SCAN+rVV10", "starting_structure": "a calculated one from the Open Quantum Materials Database"}, "values": {"electron_mass_mₑ": 0.56, "electron_masses_by_direction_mₑ": {"in the ab plane": 0.51, "along c": 0.71}, "electron_density_of_states_mass_mₑ": 1.4, "effective_density_of_conduction_states_at_300_K_per_cm3": 4e+19, "conduction_bottom_at": "M", "distance_to_the_next_conduction_band_eV": 0.2, "hole_mass_mₑ": 0.72, "hole_masses_by_direction_mₑ": {"in the ab plane": 0.48, "along c": "over 50"}, "hole_density_of_states_mass_mₑ": 1.8, "effective_density_of_valence_states_at_300_K_per_cm3": 6.3e+19, "valence_top_at": "Γ", "distance_to_the_next_valence_band_eV": 0.0}, "ground_state": {"method": "r²SCAN+rVV10", "program": "dft", "energy_above_hull_meV_per_atom": 13, "magnetic_order": "none"}, "notes_on_the_results": {"notes": ["Holes, whose edge lies at Γ: 0.48 mₑ in the ab plane and over 40000 along c, with a harmonic mean of 0.72. Their density-of-states mass, with all bands and valleys, is 1.84 mₑ. Two bands meet at the edge, to within 5 meV."]}, "run_times": {"this_property": ["r²SCAN+rVV10 single point with band energies, 2 runs (8 atoms, 54 k-points): 12 s (bands at 1 k-point) and 25 s (bands at 27 k-points) on 4 vCPUs (Intel Xeon).", "r²SCAN+rVV10 single point with band energies, 5 runs (8 atoms, 54 k-points): from 8 s to 30 s (both of those: bands at 320 k-points) on 16 vCPUs, summing to 87 s.", "BoltzTraP2, band interpolation and Boltzmann transport (8 atoms, 4 bands, 629 irreducible k-points): 15 s on 4 vCPUs (Intel Xeon).", "Together these used 27 vCPU-minutes."]}}